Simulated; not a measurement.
{"formula": "Cd3MnS4", "space_group": "P-43m", "property": "magnetocrystalline anisotropy and orbital moments", "method": {"name": "r²SCAN with spin–orbit coupling, in the projected form, by second variation", "program": "dft", "known_error": "On insulators with first-row d³ or high-spin d⁵ ions in our tests, it missed the measured anisotropy by up to 0.35 meV per magnetic atom. On eight of those in the DFT code, second variation missed by up to 0.13 meV, which was half of that crystal's measured value, and gave the wrong sign for one with a tiny anisotropy. r²SCAN has no unique form for spins that can tilt. On 60 random magnets with small cells, in the DFT code but with older PAW data and coarser k-meshes, the spin–orbit part in its multicollinear form, which we trust less, differed from the projected form's by a median of 21%, and had the other sign for 6. In the projected form, second variation came within 10% of self-consistent runs for 56 of the 58 of those that had both."}, "notes": ["The anisotropy is for 0 K, and includes the dipolar energy. We haven't tested the orbital moments against measurements.", "The remaining notes are on the crystal's structure and ground state.", "Without a U, the gap in r²SCAN+rVV10 of a compound with moments on an open d shell can be several times too narrow.", "r²SCAN+rVV10 can choose the wrong magnetic order, or give one to a crystal that really has none."], "values": {"anisotropy_constant_MJ_per_m3": 0.023, "anisotropy_energy_meV_per_magnetic_atom": 0.027, "easy_axis": "a", "direction_is_clear_of_the_known_error": false, "orbital_moments_μB": {"spins along a": {"Mn": 0.004}, "spins along b": {"Mn": 0.004}}}, "structure": {"cell": {"a": 5.778}, "sites": [["Cd", "3c", 0, 0.5, 0.5], ["Mn", "1a", 0, 0, 0], ["S", "4e", 0.2413, 0.2413, 0.2413]], "relaxed_in": "r²SCAN+rVV10", "starting_structure": "a calculated one, made by putting other elements into a structure from the Materials Project or the Crystallography Open Database and relaxing it with the learned potential PET-OMat"}, "ground_state": {"method": "r²SCAN+rVV10", "program": "dft", "energy_above_hull_meV_per_atom": 13, "magnetic_order": "antiferromagnetic"}, "notes_on_the_results": {"notes": ["In the calculated order, spins are opposed in 2/3 of the Mn–Mn pairs at 5.78 Å and in 2/3 at 8.17 Å. The real crystal's pattern can be another.", "Spin–orbit coupling is added to the collinear state by second variation. In r²SCAN the spin moments within atomic spheres are Mn ±4.21 μB. Without spin–orbit coupling, and on a rough k-mesh, the gap is about 1.6 eV.", "The easy axis comes out as a. Spins at right angles to it, along b, cost 0.0271 meV per magnetic atom more, so K = 0.0225 MJ/m³, to within about 0.0010 from the k-points and their smearing. K is less than semilocal functionals usually miss by in an insulator, so which direction is easier isn't settled. The order has less symmetry than the crystal, and this is for the domain whose spins are reversed by the shortest step along b and kept by that along a.", "In meV per magnetic atom, the energy along b less that along a is made of +0.0012 from spin–orbit coupling in second variation and +0.0260 from the dipolar fields between the atoms (without a sample's shape). Half the change in each element's spin–orbit energy is Cd −0.0012, Mn +0.0021, S +0.0003. That splits what two elements cause together equally between them, and would add up to the first part if second order were exact.", "Orbital moments are means over a site's atoms, projected on orthogonalised (Löwdin) atomic orbitals, in second variation, and positive where parallel to the atom's spin.", "The dipolar part is summed over the spin density of the run without spin–orbit coupling. It leaves out each atom's field on itself, taking an atom to be all the points that lie nearest to it. With touching spheres as the atoms, it would be +0.0261 meV per magnetic atom, in place of +0.0260.", "In its projected form, r²SCAN sees the spin density only along the direction that is being tested, so a tilt of the spins away from that direction has no exchange field.", "The finest k-mesh has 288 points, with a smearing of 0.05 eV. The directions are compared by their free energies at that smearing. The PAW data and the cutoff, of 528 eV, are the defaults of the DFT code."]}, "run_times": {"this_property": ["r²SCAN single point (16 atoms, 36 k-points, spin-polarised): 19 s on 4 vCPUs (Intel Xeon).", "NumPy and SciPy, dipolar sum over the spin density: 10 s on 4 vCPUs (Intel Xeon).", "r²SCAN single point with force-theorem magnetic anisotropy, continued from the converged state (16 atoms, 36 k-points, 288-point k-mesh for the non-self-consistent bands, spin-polarised): 5.9 min on 4 vCPUs (Intel Xeon).", "Together these used 25 vCPU-minutes."]}}